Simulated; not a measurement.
{"material": "amorphous Si₈₀Al₂₀ oxynitride with 71% N", "nominal_atomic_percent": {"Al": 8.33, "N": 41.44, "O": 16.93, "Si": 33.3}, "how_its_cells_were_made": "The learned potential PET-MAD-S 1.6 cooled 6 melts of about 102 atoms (starting temperature 3700 to 4100 K) at 81 to 90 K/ps, with its pressure corrected to DFT's, to 45% of their starting temperature, and then to 300 K in a few ps. VASP, in r²SCAN+rVV10 without spin, then relaxed each glass's atoms and volume at 0 K. Springs kept the hot anions from pairing. So fast a quench leaves more disorder than a real glass has, and the composition may really crystallise or unmix.", "cell": "Number 2 of 6. One cell's values scatter about the glass's.", "atoms_in_the_cell": {"Al": 9, "N": 43, "O": 17, "Si": 34}, "structure": {"method": "A learned potential's quench, last relaxed in r²SCAN+rVV10 by our DFT code.", "cubic_cell_side_angstrom": 10.478, "positions_angstrom": {"Al": [[6.86, 4.31, 7.01], [5.42, 0.11, 10.43], [6.09, 4.61, 3.59], [2.17, 5.97, 9.44], [8.55, 7.14, 8.17], [7.26, 8.06, 4.44], [8.11, 2.6, 2.63], [10.3, 8.63, 2.69], [4.68, 8.21, 5.17]], "N": [[8.59, 0.89, 2.35], [9.06, 2.45, 4.29], [5.1, 1.89, 0.05], [2.55, 10.46, 1.64], [9.54, 7.58, 9.58], [3.12, 2.32, 6.8], [8.31, 1.25, 7.39], [0.97, 2.02, 2.99], [0.76, 5.79, 0.2], [6.24, 2.83, 8.02], [9.14, 7.74, 4.19], [9.69, 5.28, 4.53], [9.05, 6.75, 1.75], [2.57, 7.27, 8.09], [6.22, 6.67, 0.62], [1.48, 7.73, 2.28], [1.49, 0.02, 6.25], [5.83, 9.25, 4.27], [9.71, 9.41, 1.1], [1.83, 4.76, 2.56], [0.1, 10.08, 3.9], [5.26, 7.95, 8.36], [4.13, 3.95, 4.57], [7.06, 6.31, 3.32], [3.88, 9.78, 9.63], [0.93, 7.86, 5.63], [3.54, 6.79, 5.26], [4.39, 8.24, 2.03], [6.37, 7.73, 6.15], [6.36, 3.11, 2.54], [7.07, 6.01, 8.25], [1.87, 1.21, 9.17], [9.52, 3.59, 1.7], [5.09, 5.17, 6.84], [0.64, 2.5, 7.13], [3.64, 2.61, 2.28], [9.95, 2.89, 9.35], [8.72, 3.88, 6.87], [3.38, 1.1, 4.4], [8.46, 5.14, 10.2], [3.22, 6.27, 0.46], [7.21, 8.84, 2.13], [3.57, 9.07, 6.51]], "O": [[5.71, 4.43, 10.0], [2.25, 4.89, 6.29], [9.42, 9.58, 6.31], [7.82, 8.91, 8.01], [1.41, 9.13, 10.04], [1.48, 3.0, 0.63], [4.58, 5.37, 2.53], [7.59, 2.67, 10.43], [5.94, 0.02, 7.4], [5.34, 0.35, 1.94], [1.98, 4.11, 8.76], [7.13, 4.32, 5.08], [9.9, 10.17, 8.9], [9.38, 6.64, 6.81], [2.94, 9.14, 4.05], [5.71, 1.88, 5.68], [7.16, 10.29, 0.0]], "Si": [[5.63, 9.35, 2.64], [4.6, 6.66, 1.3], [6.28, 8.93, 7.42], [2.76, 8.85, 2.41], [4.14, 2.31, 5.37], [2.41, 10.4, 10.3], [8.94, 3.54, 0.09], [5.21, 2.13, 1.76], [8.83, 6.2, 3.37], [5.74, 6.6, 7.38], [7.34, 7.19, 1.78], [6.84, 5.57, 9.91], [3.41, 4.18, 2.93], [10.26, 9.04, 10.05], [6.58, 1.51, 7.06], [1.79, 6.2, 1.5], [2.9, 10.21, 5.3], [10.03, 6.82, 5.39], [0.31, 9.52, 5.47], [6.13, 2.89, 9.68], [8.18, 10.11, 1.3], [9.65, 6.29, 0.19], [2.56, 1.36, 2.79], [1.98, 3.58, 7.15], [3.7, 8.6, 8.38], [1.8, 1.23, 7.39], [9.45, 2.64, 7.7], [1.15, 2.74, 9.59], [8.88, 10.18, 7.69], [2.45, 7.56, 6.37], [0.72, 3.43, 2.03], [9.95, 1.16, 3.46], [8.81, 3.86, 5.18], [3.81, 5.22, 5.74]]}}, "density": {"method": "The volume that VASP's r²SCAN+rVV10 gave after the learned potential's quench.", "known_error": "It was 4% from the measured density (root mean square) in 45 oxide glasses and dense films.", "g_per_cm3": 2.99}, "thermal_conductivity": {"method": "Calculated by the harmonic theory of Allen and Feldman, in r²SCAN+rVV10 without spin, by our plane-wave PAW DFT code. That relaxed the cell's atoms again at its volume, to 0.003 eV/Å, and found its force constants by perturbation theory, at 500 eV and Γ. They were interpolated to 4×4×4 wavevectors, with the long-ranged forces of the Born charges. A mode's diffusivity sums its couplings to the others by the heat flux, and we gave that sum's delta function a Gaussian's standard deviation of 1.7 meV, which is four spacings of the lower half of the modes. The modes have Bose–Einstein statistics, and the structure is frozen at every temperature. Anharmonicity, the long free paths of sound waves, any electrons' heat and a film's interfaces are left out.", "known_error": "It usually reads low, and it failed its check on films. For about 55 bulk oxide glasses at room temperature, it gave a median 0.8 of the measured value, and 0.65 to 1.1 for eight in ten. About a quarter of those were measured as diffusivities, which we multiplied by our own heat capacities. For 19 oxide and nitride films the median was 0.8 too, but that range was 0.5 to 1.6, and it predicted the changes between one laboratory's films no better than assuming none. In–Zn and In–Ga–Zn oxides read 0.45 to 0.75, and no oxide of Hf or Zr could be checked. Other temperatures are nearly unchecked, and the cold values can be much lower still, as Si₃N₄'s was at 100 K.", "cautions": ["Some of these results are doubtful; see the notes after them."], "at_300_k_w_per_m_k": 1.32, "along_x_y_and_z_at_300_k_w_per_m_k": [1.31, 1.45, 1.21], "by_temperature_w_per_m_k": {"100 K": 0.491, "150 K": 0.791, "200 K": 1.02, "250 K": 1.19, "300 K": 1.32, "400 K": 1.5, "500 K": 1.6, "600 K": 1.67}, "notes_on_the_results": {"cautions": ["In this cell, halving or doubling the Gaussian changes the value at 100 K by 16%."]}}, "dielectric_response": {"method": "Perturbation theory in r²SCAN+rVV10 by our DFT code, on a shifted 2×2×2 mesh, with the ions' part from the harmonic modes at Γ. One soft mode can dominate that part in a cell.", "known_error": "These weren't themselves checked against measurements. In 356 oxide cells both constants were a median 2% above those of a method in VASP, whose static constant erred by about 25% against measured oxides. That one was 1.6 to 1.8 times too high for five of nine films with much La or Zr, and only 0.4 to 0.6 of the four highest measured constants, those of Nb₂O₅, SrTa₂O₆, LaLuO₃ and a bismuth borate.", "electronic_dielectric_constant": 3.67, "static_dielectric_constant": 8.0, "mean_born_charges_e": {"Al": 2.8, "N": -2.34, "O": -2.03, "Si": 3.24}}, "run_times": ["r²SCAN+rVV10 relaxation, perturbation theory with a field and Allen–Feldman sums in our DFT code (103 atoms): 377 s on 16 vCPUs (AMD EPYC)."]}